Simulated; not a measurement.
{"material": "amorphous Ti₀.₉Si₀.₁O₂ on Si₃Ge", "family": "amorphous insulators on silicon, germanium and other cubic channels", "design": {"channel": "Si3Ge", "host": "Ti", "guest": "Si", "share": 0.1, "nitrogen": 0}, "what": "one periodic stack of amorphous Ti₀.₉Si₀.₁O₂ and Si₃Ge(001), with two interfaces", "formula": "Ti36Ge24O96Si68", "method": "A stack is periodic, with two abrupt interfaces on Si₃Ge(001), and has no native oxide, interlayer, hydrogen or fixed charge. The insulator has just enough extra anions to take the electrons of the faces' cut bonds. The channel is an unstrained, ordered cell of eight atoms, and not a random alloy. The insulator was melted and quenched between the faces by the learned potential PET-MAD, with every mass set to 25 u, under restraints that keep the channel whole, its back bonds free of anions, the anions apart and the film unpolarised. Then r²SCAN relaxed it for up to about eight steps at one k-point, with the channel's inner planes held, and lined up the two sides by the potentials at their atoms. The insulator's edges are medians over 6 cells of the glass alone, which PET-MAD quenched and r²SCAN relaxed. They are from PBE0 with 1/ε∞ of exact exchange, in one snapshot of PET-MAD's zero-point and 300 K vibrations. The channel's edges are HSE06's at r²SCAN's lattice, with the valence edge raised as spin–orbit coupling raises r²SCAN's. The code is our DFT code, but for the channel's lattice and spin–orbit shift and the glass's ε∞, which are VASP's.", "check_against_measurements": {"summary": "This method failed its check, against internal photoemission from one group on 12 channels and photoemission from seven groups on silicon. Between channels, a change in the insulator's conduction edge over the channel's valence edge was 0.68 eV off (root mean square), where 0.5 was allowed and predicting no change gives 0.70. A change of insulator was 0.69 eV off for electrons, against 0.64, and 0.87 for holes, against 0.92. Without silica, both were about twice as far off as predicting no change. Against internal photoemission, the conduction edges of insulators other than silica lay 0.5 eV too low on silicon, on average, and 0.5 eV too high on germanium. Barriers for holes were 0.7 eV too high on average, and Al₂O₃'s and HfO₂'s on silicon 0.9 to 2.3 eV too high. Nine of the alloy channels weren't compared, SiGe among them. The channel's gap, which the barrier for electrons subtracts, is unchecked, as are the density, the permittivity and the bonds.", "properties": {}}, "caveats": ["The potential feels no long-range field, and it sets where the ions near the interface end up, and so the interface's dipole. Melting eight pairs again in r²SCAN moved their mean barriers by up to 0.7 eV, and the standard errors leave that out.", "A stack has a gap if r²SCAN gives it over 0.3 eV at its one k-point. The others are averaged in, and the mean is unsound if they are the majority.", "By our own rule, a cell is partly crystallised if its cations' strongest Bragg peak is over half a perfect crystal's. Glassy ones have 0.15 to 0.4 of it, and some lie between.", "The hybrid's gaps of these glasses can miss those of real films by about 2 eV either way. Silica's is 9.9 eV against a measured 8.9 (Afanas'ev and Stesmans, 2000)."], "against_photoemission": "This very pair wasn't compared. In the check's TiO₂ on Si, the barrier for holes is 1.13 eV above one group's measured value. This design may miss by another amount.", "this_stack": {"electron_barrier_ev": 0.281, "hole_barrier_ev": 3.805, "r2scan_gap_at_one_k_point_ev": 0.01}, "mean_of_all_stacks": {"electron_barrier_ev": 0.459, "hole_barrier_ev": 3.626, "percent_with_a_gap": 50.0}, "partly_crystallised": false, "strongest_bragg_peak_of_the_cations": 0.217, "mean_atom_of_the_channel_faces": {"bonds_to_insulator_anions": 2.125, "bonds_to_insulator_cations": 0.0, "bonds_along_the_face": 0.0, "share_with_under_four_bonds": 0.0}, "largest_force_left_ev_angstrom": 0.148, "quench_ps": 13.8, "structure_from_learned_potential": {"lattice_angstrom": [[10.99, 0.0, 0.0], [0.0, 10.99, 0.0], [0.0, 0.0, 32.229]], "sites_fractional": [["Si", 0.0169, 0.0323, 0.4264], ["Si", 0.2244, 0.2313, 0.4292], ["Si", 0.9792, 0.5242, 0.4357], ["Si", 0.2189, 0.7002, 0.4305], ["Si", 0.5032, 0.9958, 0.4346], ["Si", 0.8026, 0.2843, 0.4282], ["Si", 0.5179, 0.5298, 0.4244], ["Si", 0.72, 0.7319, 0.4203], ["Ge", 0.1156, 0.3803, 0.3874], ["Si", 0.3819, 0.1296, 0.3899], ["Ge", 0.123, 0.8679, 0.3909], ["Si", 0.3694, 0.6238, 0.3828], ["Ge", 0.6318, 0.3735, 0.3888], ["Si", 0.8825, 0.1354, 0.382], ["Ge", 0.6068, 0.8752, 0.3823], ["Si", 0.8743, 0.6292, 0.383], ["Si", 0.0049, 0.2549, 0.3398], ["Ge", 0.2542, 0.9986, 0.3452], ["Si", 0.0006, 0.7534, 0.3421], ["Ge", 0.2476, 0.4939, 0.3411], ["Si", 0.5022, 0.2508, 0.3439], ["Ge", 0.749, 0.0022, 0.3424], ["Si", 0.4915, 0.7465, 0.3394], ["Ge", 0.7505, 0.4993, 0.3412], ["Si", 0.1236, 0.1264, 0.2984], ["Si", 0.3764, 0.3736, 0.2984], ["Si", 0.1236, 0.6264, 0.2984], ["Si", 0.3764, 0.8736, 0.2984], ["Si", 0.6236, 0.1264, 0.2984], ["Si", 0.8764, 0.3736, 0.2984], ["Si", 0.6236, 0.6264, 0.2984], ["Si", 0.8764, 0.8736, 0.2984], ["Si", 0.9986, 0.0014, 0.2567], ["Si", 0.2514, 0.2486, 0.2567], ["Si", 0.9986, 0.5014, 0.2567], ["Si", 0.2514, 0.7486, 0.2567], ["Si", 0.4986, 0.0014, 0.2567], ["Si", 0.7514, 0.2486, 0.2567], ["Si", 0.4986, 0.5014, 0.2567], ["Si", 0.7514, 0.7486, 0.2567], ["Ge", 0.1236, 0.3736, 0.2141], ["Si", 0.3764, 0.1264, 0.2141], ["Ge", 0.1236, 0.8736, 0.2141], ["Si", 0.3764, 0.6264, 0.2141], ["Ge", 0.6236, 0.3736, 0.2141], ["Si", 0.8764, 0.1264, 0.2141], ["Ge", 0.6236, 0.8736, 0.2141], ["Si", 0.8764, 0.6264, 0.2141], ["Si", 0.9986, 0.2486, 0.1705], ["Ge", 0.2514, 0.0014, 0.1705], ["Si", 0.9986, 0.7486, 0.1705], ["Ge", 0.2514, 0.5014, 0.1705], ["Si", 0.4986, 0.2486, 0.1705], ["Ge", 0.7514, 0.0014, 0.1705], ["Si", 0.4986, 0.7486, 0.1705], ["Ge", 0.7514, 0.5014, 0.1705], ["Si", 0.1236, 0.1264, 0.1279], ["Si", 0.3764, 0.3736, 0.1279], ["Si", 0.1236, 0.6264, 0.1279], ["Si", 0.3764, 0.8736, 0.1279], ["Si", 0.6236, 0.1264, 0.1279], ["Si", 0.8764, 0.3736, 0.1279], ["Si", 0.6236, 0.6264, 0.1279], ["Si", 0.8764, 0.8736, 0.1279], ["Si", 0.9978, 0.9994, 0.0864], ["Si", 0.252, 0.248, 0.0863], ["Si", 0.9994, 0.5001, 0.0861], ["Si", 0.2508, 0.75, 0.0873], ["Si", 0.4953, 0.004, 0.0876], ["Si", 0.7444, 0.2527, 0.0849], ["Si", 0.4954, 0.5031, 0.0843], ["Si", 0.7479, 0.7523, 0.0853], ["Ge", 0.1218, 0.367, 0.0431], ["Si", 0.3947, 0.1454, 0.0461], ["Ge", 0.1248, 0.8736, 0.0452], ["Si", 0.3754, 0.6348, 0.0428], ["Ge", 0.6042, 0.3677, 0.0392], ["Si", 0.8701, 0.1211, 0.0453], ["Ge", 0.6079, 0.8702, 0.044], ["Si", 0.8822, 0.635, 0.0448], ["Si", 0.9692, 0.2621, 0.0037], ["Ge", 0.2685, 0.0053, 0.0094], ["Si", 0.0279, 0.7284, 0.0012], ["Ge", 0.2354, 0.5175, 0.0024], ["Si", 0.5499, 0.2539, 0.9766], ["Ge", 0.719, 0.016, 0.0036], ["Si", 0.4615, 0.7833, 0.9967], ["Ge", 0.7586, 0.501, 0.0031], ["O", 0.9582, 0.0686, 0.666], ["O", 0.6211, 0.2952, 0.8214], ["O", 0.2796, 0.3427, 0.7044], ["Ti", 0.4708, 0.7718, 0.8972], ["Ti", 0.2312, 0.5057, 0.5899], ["O", 0.408, 0.2402, 0.963], ["O", 0.901, 0.2528, 0.6196], ["O", 0.6534, 0.6326, 0.6591], ["O", 0.8995, 0.5877, 0.8486], ["O", 0.4385, 0.352, 0.8819], ["O", 0.9278, 0.9992, 0.4658], ["Ti", 0.3893, 0.3781, 0.5017], ["O", 0.3237, 0.6516, 0.6872], ["O", 0.9193, 0.5765, 0.4799], ["Ti", 0.6861, 0.7935, 0.6661], ["Ti", 0.9576, 0.6286, 0.6638], ["Ti", 0.719, 0.9148, 0.8444], ["O", 0.4312, 0.4559, 0.7932], ["Ti", 0.5599, 0.3732, 0.7762], ["O", 0.1044, 0.5373, 0.6603], ["O", 0.5035, 0.7294, 0.7865], ["O", 0.464, 0.8015, 0.5301], ["O", 0.6598, 0.635, 0.5353], ["O", 0.5444, 0.8852, 0.6684], ["Ti", 0.801, 0.5533, 0.5179], ["O", 0.4437, 0.4908, 0.4661], ["Ti", 0.2331, 0.5037, 0.6922], ["O", 0.2977, 0.4744, 0.9541], ["O", 0.9697, 0.2366, 0.8444], ["O", 0.3303, 0.4691, 0.6367], ["Ti", 0.1042, 0.1268, 0.9239], ["O", 0.6993, 0.1731, 0.5563], ["O", 0.2487, 0.8944, 0.5332], ["O", 0.2865, 0.7372, 0.4742], ["Ti", 0.7742, 0.9558, 0.4809], ["Ti", 0.4112, 0.6152, 0.8127], ["O", 0.8881, 0.9037, 0.8094], ["Ti", 0.6028, 0.36, 0.8815], ["O", 0.0275, 0.6927, 0.7893], ["O", 0.3958, 0.1152, 0.6706], ["O", 0.6184, 0.1257, 0.9815], ["Si", 0.3524, 0.8438, 0.5007], ["O", 0.9727, 0.7902, 0.9605], ["O", 0.2558, 0.658, 0.806], ["Ti", 0.6286, 0.3094, 0.6818], ["O", 0.4423, 0.6358, 0.8664], ["O", 0.5745, 0.3767, 0.6322], ["Ti", 0.8373, 0.9816, 0.7631], ["O", 0.8418, 0.3943, 0.813], ["O", 0.9808, 0.43, 0.9027], ["O", 0.6275, 0.0187, 0.4625], ["O", 0.7723, 0.2971, 0.8865], ["O", 0.1797, 0.0715, 0.9689], ["O", 0.1978, 0.673, 0.5853], ["O", 0.6751, 0.8165, 0.6012], ["Ti", 0.9418, 0.752, 0.8348], ["O", 0.7427, 0.0708, 0.8537], ["O", 0.7628, 0.2207, 0.4728], ["O", 0.1631, 0.5435, 0.7415], ["Ti", 0.8592, 0.8221, 0.5825], ["Ti", 0.6759, 0.0291, 0.5752], ["O", 0.6707, 0.916, 0.7822], ["Ti", 0.1983, 0.8976, 0.8607], ["O", 0.5234, 0.2588, 0.7316], ["Ti", 0.6927, 0.3059, 0.5154], ["O", 0.0908, 0.4201, 0.5828], ["O", 0.6488, 0.5107, 0.8637], ["O", 0.668, 0.5062, 0.7703], ["Ti", 0.2403, 0.7873, 0.677], ["O", 0.7682, 0.803, 0.4623], ["Ti", 0.8884, 0.8919, 0.9268], ["O", 0.1213, 0.6237, 0.9867], ["O", 0.0625, 0.7999, 0.8682], ["O", 0.1249, 0.1247, 0.4424], ["O", 0.2663, 0.891, 0.7181], ["O", 0.8652, 0.7844, 0.6454], ["O", 0.3275, 0.8438, 0.8907], ["O", 0.6639, 0.7293, 0.7268], ["Ti", 0.9487, 0.9127, 0.6836], ["O", 0.967, 0.0264, 0.9169], ["O", 0.7841, 0.5144, 0.9481], ["O", 0.6129, 0.3353, 0.9401], ["Ti", 0.1762, 0.9803, 0.7547], ["Ti", 0.4363, 0.9799, 0.6411], ["Si", 0.6395, 0.7709, 0.7742], ["Ti", 0.359, 0.2089, 0.7159], ["O", 0.1888, 0.2696, 0.91], ["O", 0.8773, 0.6881, 0.558], ["O", 0.0256, 0.8754, 0.5861], ["O", 0.0724, 0.7798, 0.6767], ["O", 0.6177, 0.6349, 0.4367], ["O", 0.1075, 0.4738, 0.8172], ["O", 0.8218, 0.1342, 0.7774], ["Ti", 0.8122, 0.2162, 0.8315], ["O", 0.7222, 0.1744, 0.6686], ["O", 0.9791, 0.237, 0.9536], ["O", 0.7977, 0.9141, 0.7063], ["O", 0.7705, 0.9281, 0.5381], ["O", 0.8211, 0.8212, 0.8787], ["O", 0.5374, 0.4799, 0.7012], ["Ti", 0.5661, 0.7228, 0.5663], ["O", 0.0079, 0.9579, 0.7379], ["O", 0.5257, 0.2966, 0.5153], ["O", 0.7022, 0.4511, 0.4886], ["O", 0.1159, 0.5983, 0.4415], ["Ti", 0.4966, 0.517, 0.6447], ["Si", 0.1344, 0.5913, 0.7878], ["Ti", 0.7564, 0.5417, 0.8234], ["O", 0.7974, 0.0225, 0.6141], ["O", 0.861, 0.3647, 0.9969], ["Ti", 0.7002, 0.5526, 0.7123], ["O", 0.1765, 0.0434, 0.8802], ["O", 0.737, 0.7104, 0.8072], ["O", 0.8261, 0.407, 0.5502], ["Ti", 0.8574, 0.3706, 0.9316], ["O", 0.5153, 0.0228, 0.5955], ["O", 0.4009, 0.9428, 0.4671], ["Ti", 0.328, 0.3372, 0.9248], ["Ti", 0.1828, 0.8347, 0.5806], ["O", 0.4817, 0.6295, 0.6017], ["O", 0.8875, 0.5264, 0.6265], ["O", 0.2544, 0.125, 0.749], ["Ti", 0.931, 0.3988, 0.5953], ["O", 0.5788, 0.8665, 0.8691], ["O", 0.283, 0.2838, 0.4723], ["O", 0.8688, 0.6039, 0.708], ["O", 0.3635, 0.8895, 0.9862], ["O", 0.2098, 0.9248, 0.8041], ["Si", 0.844, 0.1372, 0.6429], ["O", 0.7627, 0.9373, 0.9585], ["O", 0.3183, 0.4545, 0.5468], ["Ti", 0.9839, 0.4091, 0.8464], ["O", 0.5099, 0.7352, 0.9521], ["O", 0.9082, 0.3848, 0.438], ["O", 0.2886, 0.8823, 0.6288], ["O", 0.753, 0.395, 0.6998]]}, "structure_after_r2scan": {"lattice_angstrom": [[10.99, 0.0, 0.0], [0.0, 10.99, 0.0], [0.0, 0.0, 32.229]], "sites_fractional": [["Si", 0.0191, 0.0328, 0.4251], ["Si", 0.2305, 0.2271, 0.4282], ["Si", 0.9869, 0.5199, 0.4318], ["Si", 0.2235, 0.7033, 0.4287], ["Si", 0.5072, 0.9936, 0.4331], ["Si", 0.7995, 0.2837, 0.4257], ["Si", 0.5206, 0.5298, 0.423], ["Si", 0.7229, 0.7307, 0.419], ["Ge", 0.1215, 0.3775, 0.3876], ["Si", 0.3861, 0.1278, 0.389], ["Ge", 0.1245, 0.8686, 0.3904], ["Si", 0.3719, 0.6245, 0.3821], ["Ge", 0.6305, 0.373, 0.3878], ["Si", 0.8831, 0.1342, 0.3812], ["Ge", 0.6099, 0.8744, 0.3813], ["Si", 0.8761, 0.6292, 0.3818], ["Si", 0.0052, 0.2558, 0.3399], ["Ge", 0.2553, 0.9989, 0.3447], ["Si", 0.0016, 0.754, 0.3417], ["Ge", 0.2487, 0.4956, 0.3409], ["Si", 0.5022, 0.2509, 0.3431], ["Ge", 0.7506, 0.0027, 0.3417], ["Si", 0.4925, 0.7468, 0.339], ["Ge", 0.7509, 0.4999, 0.3408], ["Si", 0.1236, 0.1264, 0.2984], ["Si", 0.3764, 0.3736, 0.2984], ["Si", 0.1236, 0.6264, 0.2984], ["Si", 0.3764, 0.8736, 0.2984], ["Si", 0.6236, 0.1264, 0.2984], ["Si", 0.8764, 0.3736, 0.2984], ["Si", 0.6236, 0.6264, 0.2984], ["Si", 0.8764, 0.8736, 0.2984], ["Si", 0.9986, 0.0014, 0.2567], ["Si", 0.2514, 0.2486, 0.2567], ["Si", 0.9986, 0.5014, 0.2567], ["Si", 0.2514, 0.7486, 0.2567], ["Si", 0.4986, 0.0014, 0.2567], ["Si", 0.7514, 0.2486, 0.2567], ["Si", 0.4986, 0.5014, 0.2567], ["Si", 0.7514, 0.7486, 0.2567], ["Ge", 0.1236, 0.3736, 0.2141], ["Si", 0.3764, 0.1264, 0.2141], ["Ge", 0.1236, 0.8736, 0.2141], ["Si", 0.3764, 0.6264, 0.2141], ["Ge", 0.6236, 0.3736, 0.2141], ["Si", 0.8764, 0.1264, 0.2141], ["Ge", 0.6236, 0.8736, 0.2141], ["Si", 0.8764, 0.6264, 0.2141], ["Si", 0.9986, 0.2486, 0.1705], ["Ge", 0.2514, 0.0014, 0.1705], ["Si", 0.9986, 0.7486, 0.1705], ["Ge", 0.2514, 0.5014, 0.1705], ["Si", 0.4986, 0.2486, 0.1705], ["Ge", 0.7514, 0.0014, 0.1705], ["Si", 0.4986, 0.7486, 0.1705], ["Ge", 0.7514, 0.5014, 0.1705], ["Si", 0.1236, 0.1264, 0.1279], ["Si", 0.3764, 0.3736, 0.1279], ["Si", 0.1236, 0.6264, 0.1279], ["Si", 0.3764, 0.8736, 0.1279], ["Si", 0.6236, 0.1264, 0.1279], ["Si", 0.8764, 0.3736, 0.1279], ["Si", 0.6236, 0.6264, 0.1279], ["Si", 0.8764, 0.8736, 0.1279], ["Si", 1.0, 0.9975, 0.0866], ["Si", 0.2544, 0.2455, 0.0867], ["Si", 0.0016, 0.4985, 0.0857], ["Si", 0.2518, 0.7495, 0.0871], ["Si", 0.4968, 0.0025, 0.0879], ["Si", 0.7468, 0.2513, 0.0845], ["Si", 0.4973, 0.501, 0.0839], ["Si", 0.7512, 0.7504, 0.0852], ["Ge", 0.1281, 0.3672, 0.0424], ["Si", 0.4006, 0.1472, 0.0462], ["Ge", 0.1286, 0.8754, 0.0442], ["Si", 0.3792, 0.6351, 0.0426], ["Ge", 0.6103, 0.3685, 0.038], ["Si", 0.8758, 0.1209, 0.0449], ["Ge", 0.615, 0.8719, 0.044], ["Si", 0.888, 0.6357, 0.044], ["Si", 0.9763, 0.2617, 0.0037], ["Ge", 0.2774, 0.0049, 0.0105], ["Si", 0.0339, 0.7282, 0.0011], ["Ge", 0.2401, 0.519, 0.0022], ["Si", 0.5625, 0.2548, 0.9764], ["Ge", 0.7265, 0.0166, 0.0032], ["Si", 0.4683, 0.7845, 0.9981], ["Ge", 0.7685, 0.5004, 0.002], ["O", 0.962, 0.0699, 0.6655], ["O", 0.631, 0.2883, 0.8215], ["O", 0.2913, 0.3431, 0.7021], ["Ti", 0.4876, 0.7725, 0.8985], ["Ti", 0.237, 0.5071, 0.5883], ["O", 0.4216, 0.2439, 0.961], ["O", 0.905, 0.2527, 0.6181], ["O", 0.6578, 0.6336, 0.6576], ["O", 0.9147, 0.5855, 0.8456], ["O", 0.4531, 0.3566, 0.882], ["O", 0.931, 0.9988, 0.4647], ["Ti", 0.3934, 0.3778, 0.5005], ["O", 0.3395, 0.6524, 0.6808], ["O", 0.9306, 0.5669, 0.4782], ["Ti", 0.6965, 0.797, 0.6657], ["Ti", 0.9661, 0.6292, 0.663], ["Ti", 0.7345, 0.9122, 0.8435], ["O", 0.4438, 0.4554, 0.7951], ["Ti", 0.5702, 0.3696, 0.7776], ["O", 0.113, 0.5354, 0.6627], ["O", 0.5123, 0.7284, 0.7877], ["O", 0.4709, 0.8036, 0.5279], ["O", 0.6727, 0.646, 0.5304], ["O", 0.5521, 0.8865, 0.6653], ["Ti", 0.8118, 0.554, 0.516], ["O", 0.4472, 0.49, 0.4649], ["Ti", 0.2483, 0.5058, 0.6911], ["O", 0.3047, 0.4751, 0.9538], ["O", 0.9847, 0.2329, 0.8416], ["O", 0.3373, 0.4688, 0.6334], ["Ti", 0.1168, 0.1268, 0.9237], ["O", 0.708, 0.1738, 0.5546], ["O", 0.2536, 0.8934, 0.5318], ["O", 0.2919, 0.7365, 0.4727], ["Ti", 0.7784, 0.9534, 0.4796], ["Ti", 0.4267, 0.6128, 0.8161], ["O", 0.9014, 0.898, 0.8071], ["Ti", 0.6164, 0.3565, 0.8811], ["O", 0.0467, 0.6923, 0.7878], ["O", 0.41, 0.1196, 0.6689], ["O", 0.6256, 0.1231, 0.9799], ["Si", 0.3574, 0.8434, 0.4991], ["O", 0.98, 0.7905, 0.9598], ["O", 0.2699, 0.6554, 0.8122], ["Ti", 0.6342, 0.3123, 0.6802], ["O", 0.465, 0.6324, 0.8692], ["O", 0.5819, 0.3771, 0.6299], ["Ti", 0.8489, 0.9789, 0.761], ["O", 0.8531, 0.3897, 0.8114], ["O", 0.9923, 0.4254, 0.9], ["O", 0.6313, 0.0163, 0.4614], ["O", 0.7873, 0.2923, 0.8849], ["O", 0.192, 0.0704, 0.9678], ["O", 0.2043, 0.6751, 0.5862], ["O", 0.6844, 0.8162, 0.5988], ["Ti", 0.9583, 0.7516, 0.8334], ["O", 0.7598, 0.0671, 0.8531], ["O", 0.7619, 0.2237, 0.4712], ["O", 0.1969, 0.5551, 0.742], ["Ti", 0.8671, 0.8206, 0.5814], ["Ti", 0.683, 0.0297, 0.5736], ["O", 0.6808, 0.9134, 0.782], ["Ti", 0.2147, 0.8968, 0.8594], ["O", 0.5312, 0.2617, 0.7314], ["Ti", 0.6977, 0.3082, 0.5146], ["O", 0.096, 0.4208, 0.5829], ["O", 0.6668, 0.506, 0.862], ["O", 0.6783, 0.499, 0.7685], ["Ti", 0.2504, 0.7872, 0.6742], ["O", 0.7754, 0.8008, 0.4606], ["Ti", 0.8971, 0.8934, 0.9266], ["O", 0.1265, 0.6241, 0.9852], ["O", 0.0795, 0.7986, 0.8662], ["O", 0.1275, 0.1245, 0.4411], ["O", 0.2776, 0.8883, 0.716], ["O", 0.8728, 0.7832, 0.6432], ["O", 0.3451, 0.843, 0.8891], ["O", 0.666, 0.7278, 0.7262], ["Ti", 0.9575, 0.9131, 0.6827], ["O", 0.9796, 0.0257, 0.916], ["O", 0.7979, 0.512, 0.9463], ["O", 0.6315, 0.3308, 0.9391], ["Ti", 0.189, 0.9781, 0.7532], ["Ti", 0.4445, 0.9823, 0.6389], ["Si", 0.6474, 0.7694, 0.774], ["Ti", 0.3696, 0.2091, 0.7145], ["O", 0.2035, 0.267, 0.9081], ["O", 0.8891, 0.6863, 0.5571], ["O", 0.0319, 0.8783, 0.5847], ["O", 0.0823, 0.7807, 0.6737], ["O", 0.6205, 0.6342, 0.4353], ["O", 0.1202, 0.4688, 0.8137], ["O", 0.8322, 0.1316, 0.7757], ["Ti", 0.8272, 0.2127, 0.8304], ["O", 0.727, 0.1753, 0.6677], ["O", 0.9934, 0.2376, 0.9536], ["O", 0.8036, 0.9087, 0.7057], ["O", 0.7775, 0.9284, 0.5367], ["O", 0.8384, 0.8196, 0.8773], ["O", 0.5422, 0.4795, 0.6986], ["Ti", 0.5776, 0.7253, 0.5632], ["O", 0.022, 0.9573, 0.7367], ["O", 0.5303, 0.2989, 0.5149], ["O", 0.7086, 0.4534, 0.4879], ["O", 0.1196, 0.6017, 0.4383], ["Ti", 0.5044, 0.5184, 0.6416], ["Si", 0.1547, 0.5924, 0.7884], ["Ti", 0.7707, 0.5389, 0.8213], ["O", 0.8017, 0.0235, 0.6131], ["O", 0.8657, 0.3605, 0.9952], ["Ti", 0.7013, 0.5551, 0.7096], ["O", 0.1887, 0.04, 0.8791], ["O", 0.7476, 0.7064, 0.8053], ["O", 0.8333, 0.4091, 0.5492], ["Ti", 0.8683, 0.3684, 0.9307], ["O", 0.5213, 0.0225, 0.5926], ["O", 0.4026, 0.944, 0.4654], ["Ti", 0.3391, 0.3398, 0.9243], ["Ti", 0.1887, 0.8367, 0.5796], ["O", 0.4966, 0.6219, 0.5965], ["O", 0.8952, 0.5261, 0.626], ["O", 0.2661, 0.1234, 0.7469], ["Ti", 0.9362, 0.399, 0.5945], ["O", 0.5953, 0.864, 0.8691], ["O", 0.2885, 0.2817, 0.4712], ["O", 0.8736, 0.6089, 0.7062], ["O", 0.3712, 0.8901, 0.986], ["O", 0.2252, 0.9233, 0.8023], ["Si", 0.8486, 0.1374, 0.6421], ["O", 0.7703, 0.9391, 0.9572], ["O", 0.3206, 0.4572, 0.5444], ["Ti", 0.9967, 0.4067, 0.8442], ["O", 0.5213, 0.7373, 0.9535], ["O", 0.9039, 0.3854, 0.4337], ["O", 0.2958, 0.8873, 0.6266], ["O", 0.7597, 0.3992, 0.6956]]}, "definitions": "The barrier for holes is the channel's valence edge less the insulator's, and that for electrons is the insulator's conduction edge less the channel's. By our own rule, the glass's valence edge passes over one filled level for every 20 anions, which in oxides usually puts it 0.2 to 0.7 eV under the highest, and with nitrogen can put it further. Its conduction edge passes over up to as many empty levels that are spread over fewer than ten atoms.", "run_times": ["r²SCAN and HSE06 on the channel's crystal in our DFT code (8 atoms): 120 s on 16 vCPUs (Intel Xeon).", "melt, quench and vibrations of the glass with PET-MAD, 6 runs (108 atoms): 3,238 to 3,544 s each on 4 vCPUs (AMD EPYC).", "r²SCAN relaxation of the glass in our DFT code, 6 runs (108 atoms): 211 to 749 s each on 16 vCPUs (AMD EPYC, Intel Xeon).", "levels of the glass in our DFT code, once with HSE06 and twice with dielectric-dependent PBE0, 6 runs (108 atoms): 334 to 877 s each on 16 vCPUs (AMD EPYC, Intel Xeon).", "melt and quench of the insulator on the channel with PET-MAD, 10 runs (224 atoms): 777 to 1,998 s each on 16 vCPUs (AMD EPYC, Intel Xeon).", "r²SCAN relaxation of the stack in our DFT code, 10 runs (224 atoms): 154 to 647 s each on 16 vCPUs (AMD EPYC, Intel Xeon)."]}